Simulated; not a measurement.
{"formula": "Ni2B", "space_group": "I4/mcm", "property": "relaxed structure and ground state", "method": {"name": "PBEsol", "program": "VASP 6.6.1", "in_general": "The crystal is relaxed with density functional theory in VASP, a plane-wave PAW code, using PBEsol, a GGA functional, with spin. DFT starts from a learned potential's guess (PET-MAD or PET-OMat) where that lies near the starting structure, and from the starting structure too where the guess goes far. A few collinear magnetic orders are tried wherever a moment survives, and the relaxation keeps the starting symmetry unless such an order lowers it. All this is at 0 K, for perfectly ordered crystals, without zero-point energy, spin–orbit coupling, a Hubbard U or long-range dispersion forces. VASP gives the energies, forces and stresses, and our own optimiser moves the atoms and the cell, with the stress corrected for the finite cutoff."}, "structure": {"cell": {"a": 4.922, "c": 4.213}, "sites": [["Ni", "8h", 0.1689, 0.6689, 0], ["B", "4a", 0, 0, 0.25]], "relaxed_in": "PBEsol", "starting_structure": "a measured one from the Crystallography Open Database", "before_relaxation": {"space_group": "I4/mcm", "cell": {"a": 4.991, "c": 4.247}, "sites": [["Ni", "8h", 0.1677, 0.6677, 0], ["B", "4a", 0, 0, 0.25]]}}, "values": {"volume_Å3_per_atom": 8.5, "density_g_per_cm3": 8.34, "formation_energy_eV_per_atom": -0.349, "band_gap_eV": 0.0, "magnetic_order": "none"}, "measured": ["Measured at an unlisted temperature: a = 4.991 Å and c = 4.247 Å (Havinga et al., Journal of the Less Common Metals, 1972; COD 1511265). The relaxed volume is 3.5% smaller. In the measured cell, the relaxed fractional coordinates put every atom within 0.01 Å of its measured place."], "notes_on_the_results": {"notes": ["Relaxed Ni₂B: space group I4/mcm, 6 atoms in the primitive cell, 8.50 Å³ per atom, 8.34 g/cm³", "Neighbours: Ni has 4 B at 2.11 Å and 11 Ni at 2.35 to 2.68 Å. B has 2 B at 2.11 Å and 8 Ni at 2.11 Å.", "Formation energy: −0.349 eV per atom, from ferromagnetic fcc Ni (space group Fm-3m) and α-rhombohedral B (space group R-3m).", "Magnetism: no moments. No lower state came from starting with parallel spins.", "Band gap (PBEsol): none, so it is a metal. The density of states at the Fermi level, averaged over about 0.1 eV, is 0.60 per eV per atom."]}, "run_times": {"this_calculation": ["VASP, PBEsol single point, 4 runs (6 atoms): from 12 s (8×8×8 k-mesh, light settings) to 39 s (8×8×8 k-mesh, spin-polarised, light settings) on 16 vCPUs, summing to 99 s.", "The learned potential PET-OMat, finite-difference Hessian to precondition DFT's relaxation, 2 runs (6 atoms): 11 to 12 s each on 4 vCPUs (AMD EPYC).", "VASP, PBEsol relaxation, 2 runs (6 atoms, 3 steps): 28 s (360 k-points) and 56 s (864 k-points) on 16 vCPUs (Intel Xeon).", "VASP, PBEsol single point with band energies (6 atoms, 864 k-points, bands at 216 k-points): 54 s on 16 vCPUs (AMD EPYC).", "Together these used 65 vCPU-minutes."]}}